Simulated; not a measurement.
{"formula": "MoB2O6", "space_group": "Ibam", "property": "orbital make-up of the electronic states", "method": {"name": "r²SCAN, with Löwdin's projections of the states", "program": "our DFT code", "known_error": "In our tests on 61 crystals, our DFT code and VASP agreed within 0.05 eV on a centre and 1 point on a share nine times in ten, but another choice of orbitals often changes a share by 10 to 60% of itself, and typically moves a centre by 0.1 eV, or by 0.3 for an early metal's d and 0.7 for a metal's p."}, "notes": ["Our DFT code projects the states on free atoms' orbitals, made orthogonal by Löwdin's method, and our own script averages over energy, so counts and shares are approximate.", "A shell's centre is the mean energy of the middle 80% of its filled states, over all its element's atoms, and its marks are the means around their 10% and 90% points. Its count includes its share of the bonds, so a formally empty shell has one too.", "What a shell has below the lowest energy that is counted, as in the 2s bands of N, O and F, is left out, so its count can be short.", "Energies are from the valence-band top, and states are counted down to −12 eV. A shell may have gaps between its marks, so its centre is a mean and needn't be a level. Weight in a distant band can pull a mark far out, and the centre too.", "The shares of the highest filled and the lowest empty state are means over any states that are degenerate with them. Those within 0.3 eV can differ, since a flatter band nearby can outweigh that state.", "The rest of the states lies in shells that aren't named, such as most elements' outer s, or in no orbital, as between the atoms. Most metals' empty p shells aren't projected on, so their neighbours' counts and shares take in part of that weight.", "The remaining notes are on the crystal's structure and ground state.", "The gap in r²SCAN is typically 20 to 30% too narrow, by our tests."], "structure": {"cell": {"a": 4.384, "b": 10.228, "c": 8.941}, "sites": [["Mo", "4a", 0, 0, 0.25], ["B", "8j", 0.1539, 0.1872, 0], ["O", "8j", 0.1673, 0.7994, 0], ["O", "16k", 0.2355, 0.0983, 0.1349]], "relaxed_in": "r²SCAN", "starting_structure": "a calculated one from the Alexandria database"}, "values": {"filled_shells": {"Mo 4d": {"electrons_per_atom": 3.4, "centre_eV": -4.7, "lower_mark_eV": -6.9, "upper_mark_eV": -2.4}, "B 2p": {"electrons_per_atom": 1.0, "centre_eV": -5.64, "lower_mark_eV": -7.2, "upper_mark_eV": -2.5}, "O 2p": {"electrons_per_atom": 4.8, "centre_eV": -3.08, "lower_mark_eV": -6.8, "upper_mark_eV": -0.6}}, "shares_within_0.3_eV_of_the_valence_band_top_percent": {"O 2p": 97, "Mo 4d": 1, "B 2p": 1, "the rest": 1}, "shares_within_0.3_eV_of_the_conduction_band_bottom_percent": {"Mo 4d": 60, "O 2p": 31, "B 2p": 3, "the rest": 6}, "shares_of_the_highest_filled_state_percent": {"O 2p": 99, "the rest": 1}, "shares_of_the_lowest_empty_state_percent": {"Mo 4d": 62, "O 2p": 29, "B 2p": 3, "the rest": 6}}, "ground_state": {"method": "r²SCAN", "program": "our DFT code", "energy_above_hull_meV_per_atom": 95, "magnetic_order": "none"}, "run_times": {"this_property": ["Our DFT code, r²SCAN single point with density of states (18 atoms, 7×7×7 k-mesh, 14×14×14 k-mesh for the density of states): 36 s on 16 vCPUs (AMD EPYC)."]}}